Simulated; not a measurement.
{"formula": "MgAl2Si6O16", "space_group": "P1", "property": "refractive index and optical absorption", "method": {"name": "r²SCAN by independent particles, moved to HSE06's gap, without excitons, local fields, phonons or spin–orbit coupling", "program": "dft", "known_error": "In our tests on 54 crystals with direct gaps over 1.2 eV, it missed the refractive index measured below the gap by 3% on average, while Abbe numbers were about a quarter too high, and absorption near the edge was often only half the measured."}, "notes": ["The onsets share the error of HSE06's gap. In our tests on 19 crystals other than halides to which it gave over 6 eV, HSE06 missed the measured gap, mostly an edge of absorption, by 0.65 eV on average, and was usually too narrow.", "The remaining notes are on the crystal's structure and ground state.", "The gap in r²SCAN is typically 20 to 30% too narrow, by our tests."], "structure": {"cell": {"a": 4.938, "b": 8.105, "c": 8.615, "alpha": 88.46, "beta": 90.37, "gamma": 84.15}, "sites": [["Mg", "1a", -0.0022, 0.0064, -0.0038], ["Al", "1a", 0.5659, 0.7552, 0.1169], ["Al", "1a", 0.7943, 0.9674, 0.6082], ["Si", "1a", 0.0774, 0.8713, 0.2996], ["Si", "1a", 0.1069, 0.2568, 0.2127], ["Si", "1a", 0.3033, 0.8359, 0.7837], ["Si", "1a", 0.4115, 0.4625, 0.7011], ["Si", "1a", 0.6091, 0.3792, 0.0267], ["Si", "1a", 0.8973, 0.3488, 0.5284], ["O", "1a", -0.0097, 0.9289, 0.7834], ["O", "1a", 0.1684, 0.0619, 0.2572], ["O", "1a", 0.1714, 0.3728, 0.6245], ["O", "1a", 0.2929, 0.6386, 0.7683], ["O", "1a", 0.3408, 0.7477, 0.2673], ["O", "1a", 0.3783, 0.3225, 0.1442], ["O", "1a", 0.386, 0.8776, 0.9641], ["O", "1a", 0.4768, 0.9158, 0.6549], ["O", "1a", 0.525, 0.3442, 0.8501], ["O", "1a", 0.6822, 0.5613, 0.052], ["O", "1a", 0.6556, 0.4873, 0.5808], ["O", "1a", 0.7961, 0.1724, 0.5565], ["O", "1a", 0.8507, 0.8641, 0.1561], ["O", "1a", 0.8886, 0.2467, 0.0629], ["O", "1a", 0.948, 0.8489, 0.4642], ["O", "1a", 0.9689, 0.3726, 0.3434]], "relaxed_in": "r²SCAN", "starting_structure": "a calculated one from the Alexandria database"}, "values": {"refractive_index_at_long_wavelengths": 1.5, "electronic_permittivity": 2.24, "refractive_index_at_589_nm": 1.51, "refractive_index_at_589_nm_by_polarisation": {"at 35° from a": 1.5, "at 23° from b": 1.51, "at 37° from c": 1.51}, "birefringence_at_long_wavelengths": 0.014, "birefringence_at_589_nm": 0.015, "abbe_number": 82, "onset_of_direct_absorption_at_1_per_μm_eV": 7.37, "onset_above_band_gap_eV": 0.76, "onset_of_direct_absorption_at_10_per_μm_eV": 8.81, "direct_absorption_at_589_nm_per_μm": 0, "efficiency_of_an_ideal_solar_cell_0.5_μm_thick_by_direct_absorption_percent": 0.0}, "ground_state": {"method": "r²SCAN", "program": "dft", "energy_above_hull_meV_per_atom": 70, "magnetic_order": "none"}, "notes_on_the_results": {"notes": ["Every transition is moved up by 1.15 eV, which makes the least direct gap 6.64 eV, as in HSE06. The band gap in HSE06 is 6.62 eV, and without phonons nothing is absorbed between the two.", "The transition across r²SCAN's least direct gap, at Γ, is weak: its Kane energy 2|p|²/m is 0.01 eV, as a mean over polarisations. The first transition at that point whose mean Kane energy is 1 eV or more lies 1.82 eV higher.", "Direct absorption that is under 1 per μm, but can still matter in a thick piece, begins at the least direct gap of 6.64 eV.", "Some polarisation reaches 1 per μm at 7.30 eV, and at 7.85 eV all of them do, a spread of 0.55 eV. The first polarisation lies at 36° from a and the last at 37° from b, 76° apart.", "Up to 14 eV, the mean ε₂, smoothed by 0.1 eV, has a peak of 2.6 at 12.1 eV."]}, "run_times": {"this_property": ["HSE06 single point with band energies (25 atoms, 18 k-points, bands at 6 k-points): 23 s on 16 vCPUs (AMD EPYC).", "r²SCAN single point with independent-particle optics (25 atoms, 54 k-points, 142 bands, k·p interpolation between the k-points): 40 s on 16 vCPUs (AMD EPYC).", "r²SCAN single point with independent-particle optics (25 atoms, 54 k-points, 1 k-point for the optics, 47 empty bands): 19 s on 16 vCPUs (AMD EPYC).", "Together these used 22 vCPU-minutes."]}}